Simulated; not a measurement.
{"formula": "LiAg3O2", "space_group": "Ibam", "property": "infrared spectrum", "method": {"name": "r²SCAN, from the harmonic vibrations at Γ and the Born charges", "program": "dft", "known_error": "In our tests of r²SCAN on 200 measured infrared and Raman lines of 41 crystals, half of the frequencies were within 1.6% and nine in ten within 7%, soft ones worst, but no intensity was compared with a measurement."}, "notes": ["By symmetry, the optical modes are 2Ag + 3B1g + 2B2g + 2B3g, seen in Raman spectra alone; 5B1u + 7B2u + 7B3u, seen in infrared spectra alone; and 5Au, seen in neither.", "Only a few kinds of bond are examined in naming a mode's motion, so it may also stretch others.", "The lines are at their harmonic, transverse frequencies. Stability away from Γ wasn't calculated. Intensities are areas, averaged over directions and for a mole of the formula as it's written. A relative one has the largest as 100, and is null where symmetry forbids the line. Brackets give the direction of the field that is absorbed. Only the main shares of the kinetic energy are given.", "The remaining notes are on the crystal's structure and ground state.", "r²SCAN puts Cu's and Ag's filled d levels too high, so such a compound's gap is typically 0.8 to 1.5 eV too narrow, and can close."], "caution": "Some of these results are doubtful; see the notes after them.", "structure": {"cell": {"a": 5.963, "b": 9.948, "c": 5.657}, "sites": [["Li", "4a", 0, 0, 0.25], ["Ag", "4d", 0.5, 0, 0], ["Ag", "8e", 0.25, 0.25, 0.25], ["O", "8j", 0.1808, 0.0959, 0]], "relaxed_in": "r²SCAN", "starting_structure": "a measured one from the Crystallography Open Database"}, "values": {"infrared_active_lines": 19, "strongest_line_cm-1": 430, "its_intensity_km_per_mol": 724, "total_intensity_km_per_mol": 2164, "highest_polar_longitudinal_frequency_cm-1": 533, "lines": [{"frequency_cm-1": 47, "symmetry": "B1u (∥ c)", "relative_intensity": 0, "raman_active": false, "kinetic_energy": "Ag 100%"}, {"frequency_cm-1": 49, "symmetry": "B3u (∥ a)", "relative_intensity": 0, "raman_active": false, "kinetic_energy": "Ag 96%"}, {"frequency_cm-1": 51, "symmetry": "Au", "relative_intensity": null, "raman_active": false, "kinetic_energy": "Ag 99%"}, {"frequency_cm-1": 64, "symmetry": "B1u (∥ c)", "relative_intensity": 0, "raman_active": false, "kinetic_energy": "Ag 100%"}, {"frequency_cm-1": 74, "symmetry": "B2u (∥ b)", "relative_intensity": 0, "raman_active": false, "kinetic_energy": "Ag 97%"}, {"frequency_cm-1": 80, "symmetry": "B3u (∥ a)", "relative_intensity": 0, "raman_active": false, "kinetic_energy": "Ag 95%"}, {"frequency_cm-1": 92, "symmetry": "B2u (∥ b)", "relative_intensity": 0, "raman_active": false, "kinetic_energy": "Ag 88%"}, {"frequency_cm-1": 95, "symmetry": "Au", "relative_intensity": null, "raman_active": false, "kinetic_energy": "Ag 98%"}, {"frequency_cm-1": 97, "symmetry": "B3u (∥ a)", "relative_intensity": 1, "raman_active": false, "kinetic_energy": "Ag 88%"}, {"frequency_cm-1": 97, "symmetry": "B1u (∥ c)", "relative_intensity": 1, "raman_active": false, "kinetic_energy": "Ag 86%"}, {"frequency_cm-1": 116, "symmetry": "B2u (∥ b)", "relative_intensity": 0, "raman_active": false, "kinetic_energy": "Ag 95%"}, {"frequency_cm-1": 123, "symmetry": "Au", "relative_intensity": null, "raman_active": false, "kinetic_energy": "Ag 91%"}, {"frequency_cm-1": 152, "symmetry": "B2u (∥ b)", "relative_intensity": 0, "raman_active": false, "kinetic_energy": "Ag 90%"}, {"frequency_cm-1": 154, "symmetry": "B3u (∥ a)", "relative_intensity": 0, "raman_active": false, "kinetic_energy": "Ag 89%"}, {"frequency_cm-1": 154, "symmetry": "Au", "relative_intensity": null, "raman_active": false, "kinetic_energy": "Ag 100%"}, {"frequency_cm-1": 265, "symmetry": "B1u (∥ c)", "relative_intensity": 2, "raman_active": false, "kinetic_energy": "Li 81%", "motion": "stretches Li–O"}, {"frequency_cm-1": 307, "symmetry": "B3g", "relative_intensity": null, "raman_active": true, "kinetic_energy": "O 67%, Li 33%", "motion": "stretches Ag–O"}, {"frequency_cm-1": 316, "symmetry": "B1g", "relative_intensity": null, "raman_active": true, "kinetic_energy": "O 100%", "motion": "stretches Ag–O"}, {"frequency_cm-1": 341, "symmetry": "B2g", "relative_intensity": null, "raman_active": true, "kinetic_energy": "O 78%, Li 22%", "motion": "stretches Ag–O"}, {"frequency_cm-1": 360, "symmetry": "B3g", "relative_intensity": null, "raman_active": true, "kinetic_energy": "Li 67%, O 33%", "motion": "stretches Li–O"}, {"frequency_cm-1": 365, "symmetry": "B3u (∥ a)", "relative_intensity": 5, "raman_active": false, "kinetic_energy": "Li 80%", "motion": "stretches Li–O"}, {"frequency_cm-1": 370, "symmetry": "Ag", "relative_intensity": null, "raman_active": true, "kinetic_energy": "O 100%", "motion": "stretches Ag–O"}, {"frequency_cm-1": 387, "symmetry": "B2g", "relative_intensity": null, "raman_active": true, "kinetic_energy": "Li 78%, O 22%", "motion": "stretches Li–O"}, {"frequency_cm-1": 390, "symmetry": "B2u (∥ b)", "relative_intensity": 6, "raman_active": false, "kinetic_energy": "Li 86%"}, {"frequency_cm-1": 405, "symmetry": "B1g", "relative_intensity": null, "raman_active": true, "kinetic_energy": "Li 79%, O 21%", "motion": "stretches Li–O"}, {"frequency_cm-1": 422, "symmetry": "B1g", "relative_intensity": null, "raman_active": true, "kinetic_energy": "O 79%, Li 21%", "motion": "stretches Li–O and Ag–O"}, {"frequency_cm-1": 426, "symmetry": "B2u (∥ b)", "relative_intensity": 2, "raman_active": false, "kinetic_energy": "O 81%, Ag 19%", "motion": "stretches Ag–O"}, {"frequency_cm-1": 429, "symmetry": "B3u (∥ a)", "relative_intensity": 84, "raman_active": false, "kinetic_energy": "O 73%", "motion": "stretches Ag–O"}, {"frequency_cm-1": 430, "symmetry": "B1u (∥ c)", "relative_intensity": 100, "raman_active": false, "kinetic_energy": "O 74%", "motion": "stretches Ag–O and Li–O"}, {"frequency_cm-1": 439, "symmetry": "Ag", "relative_intensity": null, "raman_active": true, "kinetic_energy": "O 100%", "motion": "stretches Ag–O"}, {"frequency_cm-1": 446, "symmetry": "Au", "relative_intensity": null, "raman_active": false, "kinetic_energy": "O 88%", "motion": "stretches Ag–O"}, {"frequency_cm-1": 470, "symmetry": "B3u (∥ a)", "relative_intensity": 1, "raman_active": false, "kinetic_energy": "O 83%, Ag 16%", "motion": "stretches Ag–O"}, {"frequency_cm-1": 471, "symmetry": "B2u (∥ b)", "relative_intensity": 95, "raman_active": false, "kinetic_energy": "O 77%", "motion": "stretches Ag–O"}]}, "ground_state": {"method": "r²SCAN", "program": "dft", "energy_above_hull_meV_per_atom": 0, "magnetic_order": "none"}, "notes_on_the_results": {"notes": ["The second strongest line, at 471 cm⁻¹, is 95% as strong as the strongest, so a small error could make them change places.", "The Born charges, as means over directions and each element's atoms, are 1.18 for Li, 0.93 for Ag and −1.99 for O. A line's dipole needn't follow from the mean Born charges, since their principal values run from 0.37 to 1.92 for Ag."]}, "run_times": {"this_property": ["r²SCAN DFPT Γ-point phonons, permittivity and Born charges with their ground state (12 atoms, 128 k-points, further k-points of its own for the field's response): 64 s on 16 vCPUs (AMD EPYC)."]}}